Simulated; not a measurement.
{"formula": "CaMn(PO4)2", "space_group": "C2/m", "property": "Bader charges", "method": {"name": "r²SCAN+U (U = 1.7 eV on Mn), with Bader's analysis of the density", "program": "our DFT code", "known_error": "In our tests on over 100 crystals, our DFT code's and VASP's mean charges of an element differed by 0.01 e in the median, and by about 0.3 e at most, in perchlorates, where our DFT code's match a calculation with all the electrons."}, "notes": ["Sites are numbered by element in the order of the structure's list, and are given only where an element's atoms differ by 0.05 e or more.", "A Bader charge is not an oxidation state: in a salt it's usually smaller, and in an alloy it also counts how the atoms share the space.", "Our own script averages the atoms' charges, and gives any maximum of the density on a bond between two like atoms of a non-metal or metalloid to those atoms.", "The remaining notes are on the crystal's structure and ground state.", "In our tests on oxides, the gap in r²SCAN with a U missed measured ones by 0.5 eV on average, and was about as often too wide as too narrow.", "r²SCAN+U can choose the wrong magnetic order, or give one to a crystal that really has none."], "values": {"mean_charges_e": {"Ca": 1.7, "Mn": 2.13, "P": 3.88, "O": -1.45}, "charges_of_unlike_sites_e": {"O1": -1.4, "O2": -1.55, "O3": -1.42}, "mean_basin_volumes_Å3": {"Ca": 12.5, "Mn": 6.5, "P": 2.8, "O": 14.2}}, "structure": {"cell": {"a": 7.771, "b": 5.142, "c": 6.946, "beta": 92.45}, "sites": [["Ca", "2a", 0, 0, 0], ["Mn", "2c", 0, 0, 0.5], ["P", "4i", 0.3637, 0, 0.7163], ["O", "4i", 0.2356, 0, 0.5435], ["O", "4i", 0.2932, 0, 0.9141], ["O", "8j", 0.0201, 0.2528, 0.3003]], "relaxed_in": "r²SCAN+U (U = 1.7 eV on Mn)", "starting_structure": "a calculated one from the Open Quantum Materials Database"}, "ground_state": {"method": "r²SCAN+U", "program": "our DFT code", "energy_above_hull_meV_per_atom": 0, "magnetic_order": "antiferromagnetic"}, "run_times": {"this_property": ["Our DFT code, r²SCAN+U single point with Bader charges (24 atoms, 144 k-points, spin-polarised): 33 s on 16 vCPUs (AMD EPYC)."]}}